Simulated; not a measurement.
{"formula": "KTl2TaSe4", "space_group": "I-42m", "property": "phonon spectrum", "method": {"name": "harmonic phonons by finite displacements in r²SCAN+rVV10", "program": "Our DFT code for the forces and phonopy 4.13 for the interpolation, with our own scripts for the force constants and sums", "known_error": "In our tests of r²SCAN, 11 of 136 crystals with a measured structure had an imaginary mode, and in 7 crystals whose lowest mode was at 20i to 73i cm⁻¹, VASP's lay within 9 cm⁻¹ of it."}, "notes": ["The force constants are from frozen waves at 4 distinct wavevectors, on a superlattice that is at least 13 Å across.", "The LO–TO splitting is from Born charges and ε∞ found by perturbation theory in our DFT code with r²SCAN.", "The optical frequencies at Γ are without the shift of the longitudinal modes.", "The zone's boundary is listed only where a wave doubles the cell.", "The dispersion's lines are in the reciprocal axes of the conventional cell, and run from Γ up to the wave that doubles the primitive cell. A point with * is interpolated, which is least sure for the lowest branches, and can make a real mode imaginary. At ζ = 0 the longitudinal modes have their shift for that direction.", "A negative frequency is an imaginary one.", "Wavevectors q are in the reciprocal axes of the conventional cell.", "The vibrations are calculated without spin–orbit coupling, which can shift them with such heavy atoms.", "The remaining notes are on the crystal's structure and ground state.", "The gap in r²SCAN+rVV10 is typically 20 to 30% too narrow, by our tests.", "With spin–orbit coupling a gap in r²SCAN+rVV10 is usually too narrow, so it needn't be nearer the real one than the gap without."], "caution": "Some of these results are doubtful; see the notes after them.", "values": {"has_imaginary_modes": true, "most_imaginary_frequency_cm-1": -13, "most_imaginary_at": "q = (0, 0, 1)", "highest_frequency_cm-1": 285, "optical_frequencies_at_gamma_cm-1": [28, 36, 36, 36, 52, 52, 62, 62, 92, 102, 102, 102, 105, 110, 111, 111, 156, 251, 272, 274, 274], "highest_longitudinal_frequency_at_gamma_cm-1": 285, "frequencies_at_zone_boundary_cm-1": {"q = (0, 0, 1)": [-13, -13, -8, 29, 29, 34, 57, 66, 66, 74, 74, 92, 95, 95, 103, 109, 109, 114, 114, 155, 251, 274, 279, 279], "q = (1/2, 1/2, 0)": [9, 22, 27, 31, 39, 49, 51, 54, 68, 69, 74, 93, 99, 100, 102, 104, 108, 110, 113, 155, 251, 273, 273, 284], "q = (1/2, 0, 1/2)": [14, 19, 27, 30, 33, 47, 50, 61, 62, 71, 73, 93, 96, 100, 100, 106, 108, 110, 114, 157, 251, 272, 277, 279]}, "dispersion_cm-1": {"(ζ, 0, 0)": {"ζ = 0": [0, 0, 0, 28, 36, 36, 36, 51, 52, 62, 89, 92, 101, 102, 102, 105, 110, 111, 119, 156, 251, 272, 274, 285], "ζ = 1/4*": [-4, 7, 26, 28, 32, 39, 41, 51, 56, 63, 84, 93, 100, 101, 104, 106, 108, 110, 118, 155, 251, 272, 275, 283], "ζ = 1/2*": [-8, -2, 25, 30, 32, 48, 49, 56, 63, 66, 75, 94, 98, 99, 106, 106, 109, 109, 115, 155, 252, 273, 278, 280], "ζ = 3/4*": [-12, -8, 15, 28, 33, 38, 54, 65, 66, 71, 73, 93, 96, 96, 104, 108, 109, 112, 114, 155, 251, 274, 278, 279], "ζ = 1": [-13, -13, -8, 29, 29, 34, 57, 66, 66, 74, 74, 92, 95, 95, 103, 109, 109, 114, 114, 155, 251, 274, 279, 279]}, "(ζ, ζ, 0)": {"ζ = 0": [0, 0, 0, 28, 36, 36, 36, 51, 52, 62, 89, 92, 101, 102, 102, 105, 110, 111, 119, 156, 251, 272, 274, 285], "ζ = 1/8*": [5, 13, 17, 27, 34, 37, 40, 53, 53, 62, 88, 92, 101, 101, 102, 106, 109, 111, 118, 155, 251, 272, 274, 284], "ζ = 1/4*": [8, 21, 25, 27, 38, 40, 44, 54, 56, 63, 83, 93, 100, 100, 103, 106, 108, 112, 115, 155, 251, 273, 273, 284], "ζ = 3/8*": [9, 22, 26, 30, 39, 47, 49, 54, 62, 67, 78, 93, 99, 99, 102, 105, 108, 112, 112, 155, 251, 273, 273, 284], "ζ = 1/2": [9, 22, 27, 31, 39, 49, 51, 54, 68, 69, 74, 93, 99, 100, 102, 104, 108, 110, 113, 155, 251, 273, 273, 284]}, "(0, 0, ζ)": {"ζ = 0": [0, 0, 0, 28, 36, 36, 45, 51, 51, 62, 62, 92, 101, 102, 102, 105, 110, 111, 111, 166, 251, 274, 274, 280], "ζ = 1/4*": [8, 8, 23, 27, 33, 33, 51, 54, 54, 65, 65, 92, 99, 101, 101, 103, 111, 111, 113, 164, 251, 274, 274, 279], "ζ = 1/2*": [8, 8, 21, 30, 30, 33, 59, 59, 60, 70, 70, 93, 95, 99, 99, 107, 110, 110, 113, 160, 252, 276, 276, 276], "ζ = 3/4*": [-9, -9, 10, 29, 29, 35, 59, 64, 64, 73, 73, 93, 97, 97, 101, 109, 109, 112, 112, 156, 251, 275, 278, 278], "ζ = 1": [-13, -13, -8, 29, 29, 34, 57, 66, 66, 74, 74, 92, 95, 95, 103, 109, 109, 114, 114, 155, 251, 274, 279, 279]}}, "density_of_states": {"bin_width_cm-1": 20, "percent_of_modes": [7, 15, 11, 12, 12, 21, 0, 4, 0, 0, 0, 0, 4, 10, 2], "percent_imaginary": 0.9}, "mean_frequency_cm-1": null, "zero_point_energy_meV_per_atom": null, "vibrational_entropy_J_per_K_mol_atoms": null, "isochoric_heat_capacity_J_per_K_mol_atoms": null}, "structure": {"cell": {"a": 7.874, "c": 7.923}, "sites": [["K", "2a", 0, 0, 0], ["Tl", "4c", 0, 0.5, 0], ["Ta", "2b", 0, 0, 0.5], ["Se", "8i", 0.1792, 0.1792, 0.331]], "relaxed_in": "r²SCAN+rVV10", "starting_structure": "a calculated one from the Open Quantum Materials Database"}, "ground_state": {"method": "r²SCAN+rVV10", "program": "our DFT code", "energy_above_hull_meV_per_atom": 0, "magnetic_order": "none"}, "notes_on_the_results": {"notes": ["There are imaginary modes at 1 of the 4 wavevectors that were calculated. The lowest calculated mode is 13i cm⁻¹ at the zone-boundary point q = (0, 0, 1). It has 62% of its kinetic energy on Tl, 22% on Se and 16% on K, and moves the atoms mostly perpendicular to c. K moves furthest. So the crystal would probably distort at 0 K, unless zero-point motion prevents it. Heat can make such a structure stable, which harmonic phonons can't show.", "The sums over the modes don't count as values, since they need every mode to be real. With every imaginary mode, which is 0.9% of all, taken as a real one of the same size, the sums over the zone give a mean frequency of 106 cm⁻¹, a zero-point energy of 19.7 meV per atom, and at 298 K an entropy of 50.3 and a heat capacity of 24.1 J/(K·mol of atoms). The lowest gap in the spectrum runs from 119 to 155 cm⁻¹."]}, "run_times": {"this_property": ["Our DFT code, r²SCAN+rVV10 single point (8 atoms, 128 k-points): 36 s on 4 vCPUs (Intel Xeon).", "Our DFT code, r²SCAN+rVV10 single point, 35 runs: from 8 s (8 atoms, 128 k-points) to 47 s (16 atoms, 64 k-points) on 16 vCPUs, summing to 14 min.", "Our DFT code, r²SCAN DFPT permittivity and Born charges with their ground state (8 atoms, 4×4×4 k-mesh, further k-points of its own for the field's response): 22 s on 4 vCPUs (AMD EPYC).", "phonopy, phonon spectrum and thermal properties from given force constants (8 atoms): 2 s on 4 vCPUs (AMD EPYC).", "phonopy, phonon density of states from given force constants (8 atoms): 2 s on 4 vCPUs (AMD EPYC).", "phonopy, phonon dispersion from given force constants (8 atoms): 2 s on 4 vCPUs (AMD EPYC).", "Together these used 3.8 vCPU-hours."]}}